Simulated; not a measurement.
{"property": "core-level binding energies and their shifts (XPS)", "surface": "α-quartz SiO₂(0001) with 9.7 geminal silanols per nm²", "species": "HfCl4 (hafnium tetrachloride), adsorbed whole. Its Hf is bonded to 2 O of the surface. It accepts 1 hydrogen bond.", "structure_from": "r²SCAN+rVV10 in our DFT code relaxed it, after a search with a learned potential. It's the lowest structure found in which the adsorbate stays whole, and its reactions, which may lead lower, weren't searched for. In that functional it lies at -1.20 eV from the clean slab and the free adsorbate.", "series": ["Core levels after adsorption of compounds of Hf on α-quartz SiO₂(0001) with 9.7 geminal silanols per nm², changing the ligands", "Core levels after adsorption of the compounds MCl4 on α-quartz SiO₂(0001) with 9.7 geminal silanols per nm², changing the central atom M", "Core levels after adsorption of HfCl4 on hydroxylated SiO₂, changing its form and face", "Core levels after adsorption of HfCl4 on α-quartz SiO₂(0001), changing how the surface is ended"], "slab": "The slab was cut from the bulk crystal, with five planes of Si. Its lowest layers are held at the bulk's places, and their cut bonds are capped with OH. Its top was annealed with the learned potential PET-MAD-S 1.6, and r²SCAN+rVV10 then chose among several forms. Here its cell has 35 Si, 84 O, 28 H, Hf and 4 Cl in all, on 1.44 nm², which makes 0.70 of the added species per nm².", "definition": "A binding energy is the energy that takes one electron out of that atom's core shell, with the other electrons relaxed and the nuclei held, as in the main line of an X-ray photoelectron spectrum (XPS). It counts from the clean face's vacuum level, with the substrate's own lines held where they are on the clean face, as spectra are aligned in practice. A measured spectrum counts from the sample's Fermi level, and so lies several eV lower, so it's the distances between the lines here, the substrate's included, that compare with one. A shift is this line less the other, so that a positive one is a higher binding energy. Its initial-state part is the change in the depth of the shell's Kohn–Sham level without a hole, and its final-state part is the rest, which is negative where the hole is better screened. Satellites, multiplets and vibrations are left out.", "method": "Plane-wave PAW DFT in VASP 6.6.1, in r²SCAN, HSE06 and PBEsol, all on that one structure, with a cutoff of 450 eV, real-space projectors, Gaussian smearing of 0.05 eV, the Γ point, and the Coulomb kernel cut off across the vacuum. The PAW files are Si_GW, O, H, Hf_sv_GW and Cl_GW. Each energy is the difference of two self-consistent total energies, with and without the hole (ΔSCF). The hole is spherical and has no spin, and the rest of the core is frozen. The runs have no spin. The electron leaves the slab. Our own classical correction turns the thin slab, with a hole in every cell, into a thick solid with one hole. It treats the hole as a charge in a layered dielectric (after Komsa and Pasquarello, Phys. Rev. Lett. 110, 095505, 2013), whose permittivity is the slab's own answer to a field in r²SCAN. With a hole the bands' fillings are held, with few or no empty bands, so VASP's warnings of too few bands and of their order are expected. The energy is minimised until a step gains under 3 meV, or for at most 16 steps (twice, if those still gain over 30), in PBEsol from the ground state's orbitals, and then in each other functional from the last one's. That aims at the state which grows out of the ground state, though where the hole pulls an empty level down, electrons can drift into it. Charges are Bader's, from critic2, and count the hole's own. They're only a rough guide to a shift, since a hole makes its atom's basin swell, and the border between two atoms of one element moves easily. So a species' gain of Bader electrons overstates what the hole draws from the slab, most of all where its atom is bonded to the surface. A bond here is a distance within about 0.4 Å of the sum of two covalent radii.", "scale": "The calculation gives only differences, so each functional is made to match one measured line of each element, which no shift depends on: Hf 4f7/2 at 14.2 eV from the Fermi level in hafnium (as given by the X-Ray Data Booklet), with HSE06 made to match r²SCAN on HfCl4 gas instead; Cl 2p3/2 at 207.39 eV in HCl gas (as given by Beach, 1985); O 1s at 539.9 eV in H2O gas (as given by Ozaki et al., 2016); Si 2p3/2 at 107.1 eV in SiH4 gas (our estimate from the 107.3 eV that Ozaki et al., 2016 give for Si 2p, which we take for the doublet's centre). ", "known_errors": "Our lab check was on OH, water and small molecules on oxides, half of them on TiO₂. r²SCAN missed 14 measured shifts between two lines of one element in one sample by 0.30 eV on average, or 11% of their mean size (HSE06 by 0.31 eV and PBEsol by 0.29 eV), and by 1.1 at most, and had the right sign in 14 of the 14 of 0.2 eV or more. It missed 4 distances between lines of unlike elements by 0.34 eV on average, or 0.16% (HSE06 by 0.26 eV and PBEsol by 0.53 eV), and by 0.5 at most. That met our own marks. It had no case like this one, with such a species on this sort of substrate, so these values' errors may be larger. A transition metal's own line in a compound is less sure: r²SCAN missed 6 measured shifts of Ti, Cr, Fe and Co between gases by 0.45 eV on average, or 18% (HSE06 by 0.30 eV). The scale of Hf is set in a metallic crystal, and carries over to other materials less well. On such scales r²SCAN's binding energies of gases were off from measurements by -0.1 to +0.1 eV for Sn, -1.2 to -0.3 eV for Ti, -1.1 to -0.3 eV for Cr, +0.3 to +0.4 eV for Fe and +0.2 to +0.9 eV for Co (at most 0.3%), and no other element was tested. A distance between such a line and another element's has that error too, and shifts between like compounds should be surer. On the molecules by which we chose the PAW files, r²SCAN's shifts differed on average from those of all-electron PySCF, whose whole core relaxes, by 0.04 eV for Hf (2%; 3 molecules; 0.25 eV in the final-state part alone), 0.09 eV for Cl (3%; 7 molecules; 0.03 eV in the final-state part alone), 0.03 eV for O (2%; 8 molecules; 0.05 eV in the final-state part alone) and 0.18 eV for Si (7%; 6 molecules; 0.11 eV in the final-state part alone). In tests on a few insulators and semiconductors, a line moved by 0.03 eV on average and 0.16 at most with the holes twice as far apart, at the same coverage (21 holes, in PBEsol); by 0.03 eV on average and 0.10 at most with a thicker slab (9 holes, in PBEsol); by 0.01 eV on average and 0.08 at most with a finer k-mesh (15 holes, in PBEsol); by 0.03 eV on average and 0.13 at most with a cutoff of 600 eV and exact projectors (9 holes, in r²SCAN). Between our thin slabs of one compound, the distance of the substrate's own lines from each other varies by up to about 0.4 eV (0.7 in SrTiO₃). No shift of a surface species from a free molecule was checked against measurements, and such a one also has the error of the face's vacuum level. The lines are for this coverage, and include the field of the species in the other cells. In three PBEsol tests outside metals, a quarter of the coverage moved a line by 0.14 to 0.37 eV, or 14 to 27% of the species' change to the vacuum level. A line also depends on its structure: bonds 0.02 Å shorter moved one molecule's Hf 4f by 0.22 eV.", "substrate": {"about": "Its own lines are of a hole on one atom near the clean slab's middle, which is only 5 Å under its outermost atoms, moved by their initial-state shifts to the mean of that element's atoms there.", "binding_energy_eV": {"Si 2p3/2": {"r²SCAN": 108.69, "HSE06": 108.74, "PBEsol": 108.44}, "O 1s": {"r²SCAN": 538.0, "HSE06": 537.98, "PBEsol": 537.98}}, "electronic_permittivity_in_the_slab's_middle_in_r²SCAN": 2.4, "change_of_the_vacuum_level_from_the_clean_face's_in_r²SCAN_eV": 0.77}, "lines": [{"line": "Hf 4f7/2", "atom": "Hf1", "which_is": "Hf in HfCl4, bonded to 4 Cl, and to 2 O of the surface", "atoms_like_it_with_itself": 1, "bond_lengths_ang": {"Cl": [2.32, 2.35, 2.38, 2.44], "surface O": [2.29, 2.38]}, "height_over_the_clean_face's_outermost_heavy_atom_ang": 1.8, "binding_energy_eV": {"r²SCAN": 22.9, "HSE06": 22.92, "PBEsol": 22.45}, "shifts": [{"from": "free HfCl4's Hf bonded to 4 Cl", "eV": {"r²SCAN": -1.37, "HSE06": -1.35, "PBEsol": -1.44}, "initial-state_part_in_r²SCAN_eV": -0.6, "final-state_part_in_r²SCAN_eV": -0.77}], "in_r²SCAN": {"bader_charge_without_and_with_the_hole_e": [2.45, 2.48], "species'_gain_of_bader_electrons_with_the_hole": 0.17, "correction_for_the_hole's_images_already_included_eV": 2.63}}, {"line": "Cl 2p3/2", "atom": "Cl2", "which_is": "Cl in HfCl4, bonded to Hf", "atoms_like_it_with_itself": 4, "bond_lengths_ang": {"Hf": [2.35]}, "height_over_the_clean_face's_outermost_heavy_atom_ang": 2.9, "binding_energy_eV": {"r²SCAN": 204.19, "HSE06": 204.2, "PBEsol": 204.19}, "shifts": [{"from": "free HfCl4's Cl bonded to Hf", "eV": {"r²SCAN": -1.94, "HSE06": -1.95, "PBEsol": -1.94}, "initial-state_part_in_r²SCAN_eV": -1.21, "final-state_part_in_r²SCAN_eV": -0.73}], "in_r²SCAN": {"bader_charge_without_and_with_the_hole_e": [-0.62, 0.1], "species'_gain_of_bader_electrons_with_the_hole": 0.1, "range_of_the_like_atoms'_initial-state_shifts_from_this_one_eV": [0.0, 0.12], "correction_for_the_hole's_images_already_included_eV": 2.67}}, {"line": "O 1s", "atom": "O3", "which_is": "surface O bonded to H and Si, and to Hf of the species", "atoms_like_it_with_itself": 2, "bond_lengths_ang": {"H": [0.99], "Si": [1.68], "species Hf": [2.29]}, "hydrogen_bonds": ["donated to O, 1.94 Å from the H"], "height_over_the_clean_face's_outermost_heavy_atom_ang": 0.1, "binding_energy_eV": {"r²SCAN": 538.98, "HSE06": 538.99, "PBEsol": 538.86}, "shifts": [{"from": "the substrate's own line", "eV": {"r²SCAN": 0.98, "HSE06": 1.0, "PBEsol": 0.88}, "initial-state_part_in_r²SCAN_eV": 0.91, "final-state_part_in_r²SCAN_eV": 0.07}], "in_r²SCAN": {"bader_charge_without_and_with_the_hole_e": [-1.48, -0.91], "range_of_the_like_atoms'_initial-state_shifts_from_this_one_eV": [0.0, 0.05], "correction_for_the_hole's_images_already_included_eV": 2.44}}], "agreement_of_the_functionals": {"shifts_whose_sign_they_agree_on": 3, "shifts_whose_sign_they_disagree_on": 0, "their_mean_span": "0.07 eV, or 5% of the shifts' mean size"}, "clean_face's_top_atoms'_binding_energies_in_r²SCAN_eV": ["O bonded to H and Si, 0.3 Å deep: 538.32", "O bonded to 2 Si, 1.5 Å deep: 538.17", "O bonded to 2 Si, 2.3 Å deep: 538.12"], "structure": {"about": "In Å, with z along the outward normal. The atoms with lines are numbered, and the rest of the species and the slab's nearest atoms follow.", "cell_ang": [[12.878, 0.0, 0.0], [-6.439, 11.153, 0.0], [0.0, 0.0, 23.0]], "atoms": ["Hf1 0.00 0.00 0.00", "Cl2 0.78 1.90 1.12", "O3 -0.42 -1.49 -1.69", "Cl -0.53 -1.49 1.69", "Cl -2.23 0.75 -0.35", "Cl 2.26 -0.84 -0.32", "H -1.39 -1.61 -1.84", "Si 0.55 -2.31 -2.79", "O 0.41 1.26 -1.98", "H 3.26 1.30 -0.84", "O -0.45 -2.59 -4.04", "H -2.11 3.14 -1.55", "O 1.74 -1.38 -3.34", "O 1.29 -3.57 -2.13", "H 1.38 1.37 -2.03", "H 4.64 -1.24 -1.88", "H 3.35 -3.13 -1.69", "O -3.26 -1.99 -2.15", "O 3.36 1.72 -1.71", "H -4.65 1.95 -1.89", "O -2.79 0.15 -3.36", "O -4.98 0.14 -1.82", "O -1.21 3.45 -1.76", "H 0.88 -4.43 -1.91", "O 4.31 -2.96 -1.77", "O 5.05 -0.38 -2.13", "O -4.24 2.81 -2.11", "Si -4.04 -0.73 -2.82", "H -3.69 -2.83 -1.89", "Si -0.34 2.53 -2.77"]}, "run_times": ["the ground state of a slab in VASP, in PBEsol and then r²SCAN and then HSE06, with its answer to a field (152 atoms): 1,507 s on 16 vCPUs (Intel Xeon).", "a core hole of a slab in VASP, in PBEsol and then r²SCAN and then HSE06, 3 runs (152 atoms): 1,290 to 2,491 s each on 16 vCPUs (AMD EPYC, Intel Xeon)."]}